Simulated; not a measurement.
{"formula": "LaFe4Sb12", "space_group": "Im-3", "property": "surface energy and work function", "of": {"face": "(1 1 1)", "terminations": ["4 Fe, with 3 Sb at 0.40 Å beneath it as cut", "3 Sb, with LaSb6 at 0.93 Å beneath it as cut"]}, "method": {"name": "r²SCAN on a slab", "program": "dft", "known_error": "In our r²SCAN tests on four faces of Fe and Ni, work functions were 0.25 to 1.0 eV too low, and Fe's mean surface energy matched measurement; other magnets' are untested."}, "notes": ["The slab was started in the crystal's magnetic order, and no other was tried at the face.", "The surface stress is rough: in our test on one face of a metal, it went from 0.8 to 1.9 N/m with the mesh and the thickness.", "The moments are sizes, for each element's outermost atoms, however deep those lie. Each is within a sphere whose radius is about 0.4 of its atom's shortest bond, so a change in that bond at the face changes the value by that alone.", "The slab's two sides differ, so its energy and stress are their means, and any pair of numbers is in the order of the terminations.", "The slab is bare and stoichiometric. A learned potential (PET-OMat) chose its cut and starting positions, from which r²SCAN relaxed it, with its middle held. A reconstruction may have been missed, and no other thickness was tried.", "The values leave out spin–orbit coupling.", "The remaining notes are on the crystal's structure and ground state.", "r²SCAN puts the magnetic metals Cr, Fe and Co too low in energy beside many of their compounds, so one that has been made can seem unstable, most of all where that element is among its competing phases.", "r²SCAN can give a metal moments that are too large, or that the real one lacks, and can choose the wrong order."], "caution": "Some of these results are doubtful; see the notes after them.", "structure": {"cell": {"a": 9.173}, "sites": [["La", "2a", 0, 0, 0], ["Fe", "8c", 0.25, 0.25, 0.25], ["Sb", "24g", 0, 0.1614, 0.3364]], "relaxed_in": "r²SCAN", "starting_structure": "a calculated one from the Materials Project", "slab": {"atoms": 68, "thickness_A": 10.6, "surface_cell": {"a": 12.97, "b": 12.97, "gamma": 60.0}}}, "values": {"mean_surface_energy_J_per_m2": 0.91, "work_function_eV": [4.34, 4.41], "mean_tensile_surface_stress_averaged_over_directions_N_per_m": 0.4, "outer_atoms_move_out_from_slab_middle_A": [{"Fe": {"least": -1.95, "greatest": -0.75}}, {"Sb": -0.25}], "moment_within_spheres_of_topmost_atoms_μB": [{"Fe": {"least": 2.7, "greatest": 3.02}}, {"Fe": 2.02}], "their_moment_within_spheres_in_the_crystal_μB": [{"Fe": 1.13}, {"Fe": 1.13}]}, "ground_state": {"method": "r²SCAN", "program": "dft", "energy_above_hull_meV_per_atom": 46, "magnetic_order": "antiferromagnetic"}, "notes_on_the_results": {"notes": ["Those differ slightly, which adds to the error of any difference between the runs, and can by itself fail a check.", "Relaxing forms new Fe–Fe bonds of 2.68 Å.", "It moves Fe atoms by up to 2.4 Å, so the values are of a face that has rearranged, and may no longer end as it was cut.", "The cut breaks 8.2 Fe–Sb (2.56 Å), 8.2 Sb–Sb (2.96 to 3.00 Å) and 4.1 La–Sb (3.42 Å) bonds per nm², for the two new faces together.", "Another cut of this face, which the learned potential puts about as low or lower, wasn't calculated to the end or failed a check."]}, "run_times": {"this_property": ["The learned potential PET-OMat, first guess at the structure, which DFT may not use (34 atoms): 11 s on 4 vCPUs (AMD EPYC).", "The learned potential PET-OMat, screening and relaxations of candidate slabs, 3 runs (at most 96 atoms): from 84 s (1 face) to 2.1 min (3 faces) on 16 vCPUs (AMD EPYC), summing to 5.2 min.", "r²SCAN relaxation in a fixed cell, 4 runs (68 atoms, spin-polarised, cell with vacuum): from 10 min (16 k-points, 6 steps) to 49 min (9 k-points, 29 steps) on 16 vCPUs (Intel Xeon), summing to 2.0 h.", "r²SCAN single point, 5 runs (spin-polarised): from 3.2 min (34 atoms, 288 k-points) to 34 min (68 atoms, 25 k-points, cell with vacuum) on 16 vCPUs, summing to 59 min.", "r²SCAN single point, 2 runs (34 atoms, spin-polarised): 8 s (300 k-points) and 12 s (325 k-points) on one H100 GPU.", "r²SCAN single point (68 atoms, 30 k-points, spin-polarised, cell with vacuum): 21 min on 32 vCPUs (Intel Xeon).", "r²SCAN relaxation in a fixed cell, with its SCF unconverged (68 atoms, 9 k-points, spin-polarised, cell with vacuum, 4 steps): 58 min on 16 vCPUs (AMD EPYC).", "r²SCAN relaxation in a fixed cell (68 atoms, 9 k-points, spin-polarised, cell with vacuum, 12 steps): 9.6 h on 32 vCPUs (Intel Xeon).", "Together these used 381 vCPU-hours and 21 s of an H100.", "These runs were for 5 cuts of its faces together."]}}